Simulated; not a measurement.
{"formula": "Ce2O3", "space_group": "P-3m1", "property": "relaxed structure and ground state", "method": {"name": "LAK", "program": "VASP 6.6.1", "in_general": "The crystal is relaxed with density functional theory in VASP, a plane-wave PAW code, using LAK, a meta-GGA functional, with spin. DFT starts from a learned potential's guess (PET-MAD or PET-OMat) where that lies near the starting structure, and from the starting structure too where the guess goes far. A few collinear magnetic orders are tried wherever a moment survives, and the relaxation keeps the starting symmetry unless such an order lowers it. All this is at 0 K, for perfectly ordered crystals, without zero-point energy, spin–orbit coupling, a Hubbard U or long-range dispersion forces. VASP gives the energies, forces and stresses, and our own optimiser moves the atoms and the cell, with the stress corrected for the finite cutoff.", "caveats": ["A structure of 1926 has it in P321. This is the accepted one, in P-3m1."]}, "notes": ["Ce's 4f electrons are in the valence. Functionals often place such levels poorly, and we haven't tested LAK on them."], "structure": {"cell": {"a": 3.9, "c": 6.201}, "sites": [["Ce", "2d", "1/3", "2/3", 0.2468], ["O", "1a", 0, 0, 0], ["O", "2d", "1/3", "2/3", 0.6456]], "relaxed_in": "LAK", "starting_structure": "a calculated one from the Materials Project", "before_relaxation": {"space_group": "P-3m1", "cell": {"a": 3.871, "c": 5.896}, "sites": [["Ce", "2d", "1/3", "2/3", 0.2387], ["O", "1a", 0, 0, 0], ["O", "2d", "1/3", "2/3", 0.6489]]}}, "values": {"volume_Å3_per_atom": 16.34, "density_g_per_cm3": 6.67, "formation_energy_eV_per_atom": -3.715, "band_gap_eV": 0.92, "least_direct_gap_eV": 0.92, "magnetic_order": "antiferromagnetic", "net_spin_moment_μB_per_formula_unit": 0.0, "largest_atomic_spin_moment_μB": 0.92}, "notes_on_the_results": {"notes": ["Relaxed Ce₂O₃: space group P-3m1, 5 atoms in the primitive cell, 16.34 Å³ per atom, 6.67 g/cm³", "Neighbours: Ce has 7 O (3 at 2.35, 1 at 2.47 and 3 at 2.72 Å). O1 has 6 Ce at 2.72 Å. O2 has 4 Ce (3 at 2.35 and 1 at 2.47 Å). The shortest Ce–Ce distance is 3.80 Å.", "Formation energy: −3.715 eV per atom, from fcc Ce (space group Fm-3m, antiferromagnetic in LAK) and O₂ molecules.", "Magnetism: antiferromagnetic, with no net moment. Spins are opposed in all of the Ce–Ce pairs at 3.80 Å and in all at 3.86 Å. The spins form alternating (001) layers, 3.1 Å apart. The pairs that O bridges at over 140° are Ce–O–Ce at 5.45 Å (180°), all opposed. The moments within atomic spheres, whose radii are about 0.4 of each atom's shortest bond and so grow with it, are Ce ±0.92 μB.", "No state is clearly lower than this one, of those found from nine collinear starts. On the structure relaxed from parallel spins, rougher runs with fewer k-points give the states these energies in meV per Ce, by the share of Ce–Ce pairs that are opposed: all at 3.85 Å, none at 3.88 Å and none at 5.49 Å, −3.1; 2/3 at 3.85 Å, 5/9 at 3.88 Å and all at 5.49 Å, −2.5; this order (all at 3.85 Å, 1/3 at 3.88 Å and all at 5.49 Å), −2.4; 1/3 at 3.85 Å, 2/3 at 3.88 Å and none at 5.49 Å, −1.8; parallel, 0. With each relaxed and with the full k-points, this state lies 2.0 meV per Ce below parallel spins. The list leaves out further states, from −1.1 up.", "Band gap (LAK): 0.92 eV, direct, at K."]}, "run_times": {"this_calculation": ["VASP, LAK single point, 13 runs: from 94 s (5 atoms, 144 k-points, light settings) to 15 min (10 atoms, 72 k-points, spin-polarised, light settings) on 4 vCPUs, summing to 87 min.", "The learned potential PET-OMat, finite-difference Hessian to precondition DFT's relaxation, 4 runs: from 10 s (5 atoms) to 11 s (10 atoms) on 4 vCPUs (Intel Xeon), summing to 41 s.", "VASP, LAK relaxation, 4 runs (spin-polarised): from 2.7 min (5 atoms, 288 k-points, 4 steps) to 16 min (10 atoms, 144 k-points, 4 steps) on 16 vCPUs, summing to 27 min.", "VASP, LAK single point with band energies (5 atoms, 288 k-points, bands at 202 k-points, spin-polarised): 8.2 min on 4 vCPUs (Intel Xeon).", "Together these used 14 vCPU-hours."]}}